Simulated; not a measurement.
{"material": "amorphous Hf₄₈Nb₂₂La₂₀Ba₁₀ oxide", "nominal_atomic_percent": {"Ba": 3.44, "Hf": 16.49, "La": 6.87, "Nb": 7.56, "O": 65.64}, "how_its_cells_were_made": "The learned potential PET-MAD-S 1.6 cooled 6 melts of about 98 atoms (starting temperature 4300 to 4500 K) at 95 to 99 K/ps, with its pressure corrected to DFT's, to 45% of their starting temperature, and then to 300 K in a few ps. VASP, in r²SCAN+rVV10 without spin, then relaxed each glass's atoms and volume at 0 K. Springs kept the hot anions from pairing. So fast a quench leaves more disorder than a real glass has, and the composition may really crystallise or unmix.", "cell": "Number 2 of 6. One cell's values scatter about the glass's.", "atoms_in_the_cell": {"Ba": 4, "Hf": 16, "La": 6, "Nb": 8, "O": 65}, "structure": {"method": "A learned potential's quench, last relaxed in r²SCAN+rVV10 by our DFT code.", "cubic_cell_side_angstrom": 11.315, "positions_angstrom": {"Ba": [[4.26, 6.56, 3.11], [5.08, 2.97, 7.25], [6.71, 6.01, 5.5], [9.18, 2.73, 6.91]], "Hf": [[1.08, 7.37, 3.84], [5.71, 9.16, 7.43], [8.74, 9.83, 5.95], [6.36, 8.06, 0.59], [8.02, 5.48, 1.02], [8.43, 8.25, 9.14], [10.03, 6.67, 6.5], [9.33, 7.64, 3.29], [9.94, 4.31, 3.5], [3.89, 1.19, 3.72], [0.95, 1.48, 4.9], [7.1, 5.41, 9.02], [11.07, 6.4, 9.55], [11.28, 0.33, 9.74], [9.4, 0.94, 3.63], [6.57, 10.06, 3.66]], "La": [[4.75, 3.87, 0.14], [9.47, 9.86, 0.77], [2.91, 6.24, 7.08], [1.46, 10.33, 2.07], [8.89, 2.41, 0.02], [3.36, 11.02, 9.28]], "Nb": [[7.34, 0.01, 9.44], [6.38, 2.94, 3.15], [5.2, 0.39, 0.92], [1.05, 5.12, 1.33], [1.07, 3.03, 8.45], [3.11, 7.92, 10.38], [0.33, 9.22, 7.08], [3.44, 9.64, 5.35]], "O": [[4.71, 10.59, 4.25], [10.96, 8.73, 2.44], [0.9, 10.2, 8.6], [2.48, 4.32, 0.53], [7.55, 9.37, 10.65], [10.52, 2.5, 4.47], [6.72, 9.59, 5.66], [9.16, 0.73, 1.7], [5.77, 4.53, 3.64], [10.83, 6.21, 3.17], [4.54, 5.17, 6.33], [4.08, 10.52, 6.96], [5.46, 1.98, 4.65], [0.52, 3.94, 2.62], [11.03, 5.54, 0.05], [7.3, 4.39, 7.35], [10.85, 10.59, 6.12], [2.42, 2.46, 4.14], [7.41, 1.56, 8.52], [11.09, 7.99, 5.25], [10.65, 2.22, 9.52], [2.67, 3.84, 8.19], [0.38, 7.16, 7.65], [4.42, 1.36, 10.81], [9.32, 11.12, 9.79], [2.44, 9.5, 10.99], [6.97, 0.77, 11.15], [9.73, 8.71, 7.44], [5.62, 10.61, 8.96], [7.48, 6.89, 10.53], [6.89, 3.49, 1.32], [2.12, 6.19, 4.91], [1.9, 6.68, 1.99], [8.65, 7.71, 5.3], [9.77, 5.01, 5.52], [3.96, 8.38, 8.79], [4.57, 8.16, 5.86], [7.71, 9.9, 7.91], [1.8, 6.69, 9.89], [2.54, 8.82, 3.71], [8.21, 2.76, 3.71], [9.42, 4.02, 1.56], [0.16, 11.12, 0.25], [8.51, 0.43, 5.39], [0.03, 0.32, 3.49], [8.39, 7.72, 1.47], [6.68, 7.44, 8.06], [0.68, 2.17, 6.83], [1.76, 1.41, 9.38], [4.75, 2.27, 2.12], [8.65, 9.79, 3.67], [4.4, 7.35, 0.24], [2.03, 8.81, 6.43], [6.09, 8.51, 2.61], [5.34, 4.69, 9.46], [5.23, 9.95, 0.39], [2.39, 0.01, 4.89], [6.46, 0.36, 2.49], [9.19, 6.35, 8.4], [3.53, 0.1, 1.98], [8.37, 5.77, 3.15], [6.15, 6.03, 1.25], [10.17, 8.13, 10.17], [8.11, 4.43, 10.46], [0.02, 4.6, 8.52]]}}, "density": {"method": "The volume that VASP's r²SCAN+rVV10 gave after the learned potential's quench.", "known_error": "It was 4% from the measured density (root mean square) in 45 oxide glasses and dense films.", "g_per_cm3": 6.9}, "thermal_conductivity": {"method": "Calculated by the harmonic theory of Allen and Feldman, in r²SCAN+rVV10 without spin, by our plane-wave PAW DFT code. That relaxed the cell's atoms again at its volume, to 0.003 eV/Å, and found its force constants by perturbation theory, at 500 eV and Γ. They were interpolated to 4×4×4 wavevectors, with the long-ranged forces of the Born charges. A mode's diffusivity sums its couplings to the others by the heat flux, and we gave that sum's delta function a Gaussian's standard deviation of 0.99 meV, which is four spacings of the lower half of the modes. The modes have Bose–Einstein statistics, and the structure is frozen at every temperature. Anharmonicity, the long free paths of sound waves, any electrons' heat and a film's interfaces are left out.", "known_error": "It usually reads low, and it failed its check on films. For about 55 bulk oxide glasses at room temperature, it gave a median 0.8 of the measured value, and 0.65 to 1.1 for eight in ten. About a quarter of those were measured as diffusivities, which we multiplied by our own heat capacities. For 19 oxide and nitride films the median was 0.8 too, but that range was 0.5 to 1.6, and it predicted the changes between one laboratory's films no better than assuming none. In–Zn and In–Ga–Zn oxides read 0.45 to 0.75, and no oxide of Hf or Zr could be checked. Other temperatures are nearly unchecked, and the cold values can be much lower still, as Si₃N₄'s was at 100 K.", "cautions": ["Some of these results are doubtful; see the notes after them."], "at_300_k_w_per_m_k": 0.683, "along_x_y_and_z_at_300_k_w_per_m_k": [0.767, 0.606, 0.676], "by_temperature_w_per_m_k": {"100 K": 0.367, "150 K": 0.484, "200 K": 0.572, "250 K": 0.636, "300 K": 0.683, "400 K": 0.742, "500 K": 0.776, "600 K": 0.796}, "notes_on_the_results": {"cautions": ["In this cell, some interpolated modes away from Γ are imaginary, and are left out."]}}, "dielectric_response": {"method": "Perturbation theory in r²SCAN+rVV10 by our DFT code, on a shifted 2×2×2 mesh, with the ions' part from the harmonic modes at Γ. One soft mode can dominate that part in a cell.", "known_error": "These weren't themselves checked against measurements. In 356 oxide cells both constants were a median 2% above those of a method in VASP, whose static constant erred by about 25% against measured oxides. That one was 1.6 to 1.8 times too high for five of nine films with much La or Zr, and only 0.4 to 0.6 of the four highest measured constants, those of Nb₂O₅, SrTa₂O₆, LaLuO₃ and a bismuth borate.", "electronic_dielectric_constant": 4.12, "static_dielectric_constant": 20.3, "mean_born_charges_e": {"Ba": 2.93, "Hf": 4.84, "La": 4.31, "Nb": 5.44, "O": -2.44}}, "run_times": ["r²SCAN+rVV10 relaxation, perturbation theory with a field and Allen–Feldman sums in our DFT code (99 atoms): 918 s on 16 vCPUs (AMD EPYC)."]}